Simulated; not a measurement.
{"formula": "AlN", "space_group": "P6_3mc", "property": "piezoelectric response", "method": {"name": "r²SCAN, from the Berry phases and stresses of strained cells, the Born charges and the vibrations at Γ, at 0 K", "program": "dft", "known_error": "In our tests of r²SCAN on three crystals like wurtzite, d₃₃ was 2 to 20% from the measured one, and a soft crystal's coefficients, or those whose electrons' and atoms' parts largely cancel, can be much further off."}, "notes": ["The coefficients are the independent ones of one domain, in Voigt's notation, with x along a and y in the plane of a and b. e is for a held strain, and d for a free crystal.", "The remaining notes are on the crystal's structure and ground state.", "The gap in r²SCAN is typically 20 to 30% too narrow, by our tests."], "caution": "The crystal's structure or ground state is in some doubt; see the notes after the results.", "values": {"largest_longitudinal_e_C_per_m2": 1.51, "largest_longitudinal_d_pC_per_N": 5.0, "largest_shear_d_pC_per_N": 6.0, "size_of_hydrostatic_d_pC_per_N": 0.9, "largest_longitudinal_g_mV_m_per_N": 55.6, "largest_thickness_coupling_k2_percent": 6.8, "largest_shear_thickness_coupling_k2_percent": 6.2, "largest_clamped_film_e31f_C_per_m2": 1.0, "largest_harvesting_figure_GPa": 11.7, "e_C_per_m2": {"e15": -0.31, "e31": -0.59, "e33": 1.51}, "d_pC_per_N": {"d15": -2.5, "d31": -2.1, "d33": 5.0}, "elastic_constants_GPa": {"C11": 409, "C12": 138, "C13": 105, "C33": 385, "C44": 123}}, "measured": ["The measured piezoelectric coefficient d₃₃ is 5.1 pC/N (quoted by Fei et al., arXiv:1508.06222, 2015).", "Measured: C11 410 GPa.", "Measured: C11 411 GPa (wurtzite, single crystal, Brillouin scattering).", "Measured: C12 149 GPa.", "Measured: C12 140 GPa (hexagonal, single crystal, extracted by fitting measured SAW data, surface acoustic wave velocities).", "Measured: C13 98.9 GPa (single crystal, ultrasonic pulse-echo).", "Measured: C13 100 GPa (wurtzite, 300 K).", "Measured: C13 99 GPa (wurtzite, 298 K).", "Measured: C33 395 GPa (hexagonal, single crystal, 298 K).", "Measured: C33 388.5 GPa (single crystal, 300 K).", "Measured: C33 395 GPa (wurtzite).", "Measured: C44 125 GPa.", "Measured: C44 118 GPa (hexagonal, single crystal, 298 K).", "Measured: C44 120 GPa (wurtzite, 300 K).", "Measured: piezoelectric coefficient d15 4 pC/N (hexagonal).", "Measured: piezoelectric coefficient d15 4 pC/N (wurtzite, single crystal, 298 K).", "Measured: piezoelectric coefficient d31 -2 pC/N (hexagonal).", "Measured: piezoelectric coefficient d33 5.53 pC/N (wurtzite, 298 K).", "Measured: piezoelectric coefficient d33 5 pC/N (hexagonal).", "Measured: piezoelectric coefficient e15 -0.48 C/m² (wurtzite, 298 K).", "Measured: piezoelectric coefficient e31 -0.58 C/m² (wurtzite, 298 K).", "Measured: piezoelectric coefficient e33 1.55 C/m² (hexagonal).", "Measured: piezoelectric coefficient e33 1.55 C/m² (wurtzite, 298 K)."], "structure": {"cell": {"a": 3.107, "c": 4.978}, "sites": [["Al", "2b", "1/3", "2/3", 0], ["N", "2b", "1/3", "2/3", 0.3816]], "relaxed_in": "r²SCAN", "starting_structure": "a measured one from the Crystallography Open Database"}, "ground_state": {"method": "r²SCAN", "program": "dft", "energy_above_hull_meV_per_atom": 0, "magnetic_order": "none"}, "notes_on_the_results": {"notes": ["The longitudinal e is largest in size along c, at +1.51 C/m². Of that, −0.41 comes from the electrons with the atoms held, and +1.92 from the atoms' shifts, which follow the vibration at 621 cm⁻¹ (66% N and 34% Al, by kinetic energy).", "A plate's most nearly longitudinal thickness vibration has a coupling k² of up to 6.8%, with the plate's normal along c. Along it, the static permittivity with the cell held is 9.1, and the stiffness against stretching is 385 GPa. A shear thickness vibration's k² is up to 6.2%, with the normal along any direction 35° from c.", "In a film that its substrate holds in the plane, the transverse coefficient e₃₁,f, which is the charge on its faces for a stretch in the plane, is up to 1.00 C/m² in size, with the film's normal along c. The harvesting figure e₃₁,f²/ε is up to 11.7 GPa, with the normal along c, where the film's relative permittivity is 9.8.", "In size, the largest longitudinal d is 5.0 pC/N, along c. The largest voltage coefficient g of a plate with electrodes on its faces, which is d over the free crystal's permittivity, both along its normal, is 55.6 mV m/N, along c. The largest shear coefficient of any cut is 6.0 pC/N in size, with the field along any direction 33° from c, and the shear in a plane that contains the field. The hydrostatic coefficient, which is the polarisation that an equal pressure on all sides gives, is 0.9 pC/N in size. For a field along the polar axis, in whichever sense gives the larger result, the least of the three principal strain coefficients is −2.1 pC/N.", "The remaining notes are on the crystal's structure and ground state.", "Only estimates put some other structures of this formula higher, so one may still be lower. They rest partly on a stored DFT result in the DFT code's r²SCAN, and partly on structures that a learned potential relaxed, and DFT didn't."]}, "run_times": {"this_property": ["r²SCAN DFPT Γ-point phonons, permittivity and Born charges with their ground state (4 atoms, 320 k-points, 384-point k-mesh for the field's response in a reduced basis): 82 s on 4 vCPUs (Intel Xeon).", "r²SCAN single point with Berry-phase polarisation, 5 runs (4 atoms, 320 k-points): 4 to 7 s each on 4 vCPUs (Intel Xeon), summing to 26 s.", "Together these used 7.2 vCPU-minutes."]}}